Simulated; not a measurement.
{"series": "The ions of Ti(OMe)2X, in the gas", "what_changes": "the ligand X", "about": "These values are gathered from the members' own records, and the series may have further members that aren't given here. A pair of members is compared in the methods that have both. The methods disagree on it if two put it in opposite orders, each by more than any stated margin, and it's otherwise too close to tell if one is within that margin. Signs are counted likewise. A percentage is null where the mean size is within the margin. Agreement between methods doesn't show that they're right.", "quantities": [{"quantity": "the vertical ionisation energy, in eV", "methods_and_checks": ["Single points in PySCF, in a triple-zeta basis with diffuse functions (quadruple zeta for CCSD(T)), on ωB97X-D3(BJ) structures, with a shared spin–orbit shift and, unless the value is vertical, zero-point energy. A member may never have been made. The check that follows covers only the members that are marked as within it. On 24 measured vertical ionisation energies of transition metals' compounds (d⁰ and d¹⁰ halides and oxides, metallocenes and two carbonyls), ωB97M-V is off by a mean of 0.22 eV (2.3%), which passes the limit of 5% that was set beforehand, as do its trends."], "members": [{"member": "TiCp(OMe)2 (X = Cp)", "ωB97M-V": 6.7, "PBE0-D3(BJ)": 6.54, "r²SCAN-D4": 6.32, "B2GP-PLYP-D3(BJ)": 6.26}, {"member": "Ti(C5Me5)(OMe)2 (X = C5Me5, pentamethylcyclopentadienyl)", "ωB97M-V": 6.17, "PBE0-D3(BJ)": 6.0, "r²SCAN-D4": 5.79, "B2GP-PLYP-D3(BJ)": 5.73}, {"member": "TiCl(OMe)2 (X = Cl)", "note": "CCSD(T) is unsure, since its triples move it by 0.69 eV for this value.", "ωB97M-V": 7.82, "PBE0-D3(BJ)": 7.63, "r²SCAN-D4": 7.31, "B2GP-PLYP-D3(BJ)": 7.38, "CCSD(T)": 7.53}, {"member": "Ti(OMe)3 (X = OMe, methoxo)", "note": "CCSD(T) is unsure, since its triples move it by 0.63 eV for this value.", "ωB97M-V": 7.06, "PBE0-D3(BJ)": 6.89, "r²SCAN-D4": 6.6, "B2GP-PLYP-D3(BJ)": 6.64, "CCSD(T)": 6.8}], "agreement": {"margin": 0.05, "all methods": {"on_each_member's_sign": {"agree": 4, "disagree": 0}, "on_each_pair's_order": {"agree": 6, "disagree": 0}}, "PBE0-D3(BJ) against ωB97M-V": {"on_each_member's_sign": {"agree": 4, "disagree": 0}, "on_each_pair's_order": {"agree": 6, "disagree": 0}, "mean_difference": -0.173, "mean_absolute_difference_as_percent_of_the_mean_size": 2.5, "mean_absolute_difference_in_changes_between_members_as_percent_of_their_mean_size": 1.7}, "r²SCAN-D4 against ωB97M-V": {"on_each_member's_sign": {"agree": 4, "disagree": 0}, "on_each_pair's_order": {"agree": 6, "disagree": 0}, "mean_difference": -0.433, "mean_absolute_difference_as_percent_of_the_mean_size": 6.2, "mean_absolute_difference_in_changes_between_members_as_percent_of_their_mean_size": 8.9}, "B2GP-PLYP-D3(BJ) against ωB97M-V": {"on_each_member's_sign": {"agree": 4, "disagree": 0}, "on_each_pair's_order": {"agree": 6, "disagree": 0}, "mean_difference": -0.435, "mean_absolute_difference_as_percent_of_the_mean_size": 6.3, "mean_absolute_difference_in_changes_between_members_as_percent_of_their_mean_size": 1.1}, "CCSD(T) against ωB97M-V": {"on_each_member's_sign": {"agree": 2, "disagree": 0}, "on_each_pair's_order": {"agree": 1, "disagree": 0}, "mean_difference": -0.275, "mean_absolute_difference_as_percent_of_the_mean_size": 3.7, "mean_absolute_difference_in_changes_between_members_as_percent_of_their_mean_size": 3.9}}}, {"quantity": "the adiabatic ionisation energy, in eV", "methods_and_checks": ["Single points in PySCF, in a triple-zeta basis with diffuse functions (quadruple zeta for CCSD(T)), on ωB97X-D3(BJ) structures, with a shared spin–orbit shift and, unless the value is vertical, zero-point energy. A member may never have been made. Each ion has the lowest form that any start reached. Other isomers weren't searched for, and may lie lower. The check that follows covers only the members that are marked as within it. On 23 measured adiabatic ionisation energies of transition metals' compounds (small oxides, carbonyls, Cp compounds and three monofluorides), ωB97M-V is off by a mean of 0.22 eV (2.9%), which passes the limit of 5% that was set beforehand, as do its trends."], "members": [{"member": "TiCp(OMe)2 (X = Cp)", "ωB97M-V": 6.51, "PBE0-D3(BJ)": 6.37, "r²SCAN-D4": 6.21, "B2GP-PLYP-D3(BJ)": 6.13}, {"member": "Ti(C5Me5)(OMe)2 (X = C5Me5, pentamethylcyclopentadienyl)", "ωB97M-V": 6.02, "PBE0-D3(BJ)": 5.86, "r²SCAN-D4": 5.71, "B2GP-PLYP-D3(BJ)": 5.62}, {"member": "TiCl(OMe)2 (X = Cl)", "ωB97M-V": 7.52, "PBE0-D3(BJ)": 7.36, "r²SCAN-D4": 7.09, "B2GP-PLYP-D3(BJ)": 7.16, "CCSD(T)": 7.27}, {"member": "Ti(OMe)3 (X = OMe, methoxo)", "ωB97M-V": 6.77, "PBE0-D3(BJ)": 6.63, "r²SCAN-D4": 6.4, "B2GP-PLYP-D3(BJ)": 6.43, "CCSD(T)": 6.56}], "agreement": {"margin": 0.05, "all methods": {"on_each_member's_sign": {"agree": 4, "disagree": 0}, "on_each_pair's_order": {"agree": 6, "disagree": 0}}, "PBE0-D3(BJ) against ωB97M-V": {"on_each_member's_sign": {"agree": 4, "disagree": 0}, "on_each_pair's_order": {"agree": 6, "disagree": 0}, "mean_difference": -0.15, "mean_absolute_difference_as_percent_of_the_mean_size": 2.2, "mean_absolute_difference_in_changes_between_members_as_percent_of_their_mean_size": 1.7}, "r²SCAN-D4 against ωB97M-V": {"on_each_member's_sign": {"agree": 4, "disagree": 0}, "on_each_pair's_order": {"agree": 6, "disagree": 0}, "mean_difference": -0.352, "mean_absolute_difference_as_percent_of_the_mean_size": 5.3, "mean_absolute_difference_in_changes_between_members_as_percent_of_their_mean_size": 9.5}, "B2GP-PLYP-D3(BJ) against ωB97M-V": {"on_each_member's_sign": {"agree": 4, "disagree": 0}, "on_each_pair's_order": {"agree": 6, "disagree": 0}, "mean_difference": -0.37, "mean_absolute_difference_as_percent_of_the_mean_size": 5.5, "mean_absolute_difference_in_changes_between_members_as_percent_of_their_mean_size": 4.2}, "CCSD(T) against ωB97M-V": {"on_each_member's_sign": {"agree": 2, "disagree": 0}, "on_each_pair's_order": {"agree": 1, "disagree": 0}, "mean_difference": -0.23, "mean_absolute_difference_as_percent_of_the_mean_size": 3.2, "mean_absolute_difference_in_changes_between_members_as_percent_of_their_mean_size": 5.3}}}, {"quantity": "the adiabatic electron affinity, in eV", "methods_and_checks": ["Single points in PySCF, in a triple-zeta basis with diffuse functions (quadruple zeta for CCSD(T)), on ωB97X-D3(BJ) structures, with a shared spin–orbit shift and, unless the value is vertical, zero-point energy. A member may never have been made. Each ion has the lowest form that any start reached. Other isomers weren't searched for, and may lie lower. The check that follows covers only the members that are marked as within it. On 36 measured adiabatic electron affinities of transition metals' compounds (mostly oxides and carbonyls, with only two halides), ωB97M-V is off by a mean of 0.20 eV (9.8%), which passes the limit of 12% that was set beforehand, as do its trends."], "members": [{"member": "TiCp(OMe)2 (X = Cp)", "note": "In ωB97M-V the anion lies above the neutral and a free electron, so it's at best metastable. The methods disagree on the spin of TiCp(OMe)2⁻: the triplet is lower in PBE0-D3(BJ) and r²SCAN-D4, by up to 0.11 eV. The relaxed TiCp(OMe)2⁻ is taken as the singlet in every method. TiCp(OMe)2⁻ holds its electron so weakly that more diffuse functions might bind it markedly more.", "ωB97M-V": -0.03, "PBE0-D3(BJ)": -0.17, "r²SCAN-D4": -0.1, "B2GP-PLYP-D3(BJ)": -0.16}, {"member": "Ti(C5Me5)(OMe)2 (X = C5Me5, pentamethylcyclopentadienyl)", "note": "In ωB97M-V the anion lies above the neutral and a free electron, so it's at best metastable. The methods disagree on the spin of Ti(C5Me5)(OMe)2⁻: the triplet is lower in PBE0-D3(BJ), by up to 0.03 eV. The relaxed Ti(C5Me5)(OMe)2⁻ is taken as the singlet in every method. Ti(C5Me5)(OMe)2⁻ holds its electron so weakly that more diffuse functions might bind it markedly more.", "ωB97M-V": -0.05, "PBE0-D3(BJ)": -0.17, "r²SCAN-D4": -0.05, "B2GP-PLYP-D3(BJ)": -0.1}, {"member": "TiCl(OMe)2 (X = Cl)", "note": "The methods disagree on the spin of TiCl(OMe)2⁻: in CCSD(T) the singlet, at the neutral's structure, is 0.08 eV below the relaxed triplet that is given, in electronic energy. The singlet of TiCl(OMe)2⁻ lies too close to its triplet to be sure of its spin.", "ωB97M-V": 0.62, "PBE0-D3(BJ)": 0.58, "r²SCAN-D4": 0.45, "B2GP-PLYP-D3(BJ)": 0.46}, {"member": "Ti(OMe)3 (X = OMe, methoxo)", "note": "Ti(OMe)3⁻ holds its electron so weakly that more diffuse functions might bind it markedly more.", "ωB97M-V": 0.06, "PBE0-D3(BJ)": -0.09, "r²SCAN-D4": -0.05, "B2GP-PLYP-D3(BJ)": -0.03, "CCSD(T)": 0.12}]}, {"quantity": "the peak of the total cross section for ionisation by electrons, in Å²", "methods_and_checks": ["The binary-encounter-Bethe (BEB) model, on PySCF's Hartree–Fock orbitals with its threshold moved to DFT's ionisation energy, or on G₀W₀'s levels from ωB97X-D3(BJ). Both have core potentials beyond Ne. On 1 measured peak cross section of a transition metal's compound, BEB on Hartree–Fock's levels is off by 0.30 Å² (2.0%), but that is too few to judge."], "members": [{"member": "TiCp(OMe)2 (X = Cp)", "BEB on Hartree–Fock's levels": 22.5, "BEB on G₀W₀'s levels": 26.0}, {"member": "Ti(C5Me5)(OMe)2 (X = C5Me5, pentamethylcyclopentadienyl)", "BEB on Hartree–Fock's levels": 35.5, "BEB on G₀W₀'s levels": 41.3}, {"member": "TiCl(OMe)2 (X = Cl)", "BEB on Hartree–Fock's levels": 14.8, "BEB on G₀W₀'s levels": 16.9}, {"member": "Ti(OMe)3 (X = OMe, methoxo)", "BEB on Hartree–Fock's levels": 16.3, "BEB on G₀W₀'s levels": 19.0}], "agreement": {"BEB on G₀W₀'s levels against BEB on Hartree–Fock's levels": {"on_each_member's_sign": {"agree": 4, "disagree": 0}, "on_each_pair's_order": {"agree": 6, "disagree": 0}, "mean_difference": 3.52, "mean_absolute_difference_as_percent_of_the_mean_size": 15.8, "mean_absolute_difference_in_changes_between_members_as_percent_of_their_mean_size": 17.4}}}, {"quantity": "the mean static electronic polarisability, in Å³", "methods_and_checks": ["ωB97M-V without its VV10 term, in PySCF, with all electrons in x2c-TZVPPall and diffuse functions. The polarisability is the electronic part alone, from the dipole in small static fields. The check that follows covers only the members that are marked as within it. On 16 measured polarisabilities (of hydrides, halides, three metallocenes and OsO4), ωB97M-V is off by a mean of 0.31 Å³ (3.6%), which passes the limit of 6% that was set beforehand, as do its trends."], "members": [{"member": "TiCp(OMe)2 (X = Cp)", "ωB97M-V": 18.0}, {"member": "Ti(C5Me5)(OMe)2 (X = C5Me5, pentamethylcyclopentadienyl)", "ωB97M-V": 27.1}, {"member": "TiCl(OMe)2 (X = Cl)", "ωB97M-V": 13.0}, {"member": "Ti(OMe)3 (X = OMe, methoxo)", "ωB97M-V": 13.9}]}]}